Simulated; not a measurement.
{"formula": "Ti4NiIr", "space_group": "P4/mmm", "property": "Mössbauer parameters", "of": {"nucleus": "193Ir"}, "method": {"name": "r²SCAN", "program": "dft", "known_error": "These runs use's own PAW data, which differ from the ground state's."}, "notes": ["Spin–orbit coupling is left out, which can move the gradients at and beside Ir. In our tests it moved some heavy elements' by next to nothing, and Bi's in Bi₂Se₃ by over half."], "structure": {"cell": {"a": 3.032, "c": 9.709}, "sites": [["Ti", "2g", 0, 0, 0.3348], ["Ti", "2h", 0.5, 0.5, 0.1543], ["Ni", "1a", 0, 0, 0], ["Ir", "1d", 0.5, 0.5, 0.5]], "relaxed_in": "r²SCAN", "starting_structure": "a calculated one from the Open Quantum Materials Database"}, "values": {"sites": {"Ir": {"isomer_shift_mm_per_s": 1.44, "quadrupole_splitting_mm_per_s": -1.24, "Vzz_1e21_V_per_m2": -8.03, "asymmetry": 0, "Vzz_axis": "along c"}}}, "ground_state": {"method": "r²SCAN", "program": "dft", "energy_above_hull_meV_per_atom": 22, "magnetic_order": "none"}, "notes_on_the_results": {"notes": ["The parameters are for atoms at rest. Velocities are for the γ ray of 73 keV. The splitting has the sign of eQVzz, for the ground level's tabulated quadrupole moment Q of +751 mb (Stone, IAEA, INDC(NDS)-0833, 2021).", "By Löwdin's projections in the DFT code, Ir's d orbitals hold 8.01 electrons, and dxy + dx²−y² − (dxz + dyz)/2 − dz² is +0.04, with z along the axis of Vzz. These counts move charge from anions to cations, so they compare only between sites with like neighbours, and to about 0.03 electron. A positive imbalance makes Vzz more positive, but uneven p orbitals, which aren't counted, often outweigh it.", "The isomer shift is against Ir metal, from the density at the nucleus by a straight line that is fitted to the measured shifts of 7 sites. So few sites make the known error itself unsure, and five of them are complex ions, which we calculated in salts of our own choice."]}, "run_times": {"this_property": ["r²SCAN single point with electric field gradients (6 atoms, 4,332 k-points): 39 s on 4 vCPUs (Intel Xeon).", "r²SCAN single point with electric field gradients on a coarser k-mesh as a check (6 atoms, 2,048 k-points): 43 s on 4 vCPUs (Intel Xeon).", "r²SCAN single point (6 atoms, 972 k-points): 17 s on 4 vCPUs (AMD EPYC).", "Together these used 6.6 vCPU-minutes."]}}